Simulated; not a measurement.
{"material": "P4/mmm MnGa(110) on P-3m1 CaMg₂Sb₂(0001)", "family": "metals on semiconductors and insulators", "design": {"substrate": "CaMg2Sb2", "film": "MnGa", "fit": 1}, "method": "One abrupt interface between two stoichiometric slabs in vacuum, at 0 K, with the film strained to the substrate. Indices are on the axes of each space group's standard setting. Each crystal was relaxed beforehand in r²SCAN+rVV10 in VASP. The learned potential PET-MAD ranked its faces and endings, and with D3 chose the arrangement, and but for magnetic metals and some other magnets set the film's thinning and inner displacements and each slab's far face, which DFT holds as they are. r²SCAN+rVV10 in our DFT code (PAW, 480 eV, dipole correction) relaxed up to 6 Å on each side of the interface, and the same atoms of each slab alone, for up to three pairs of endings. The values are those of the pair with the highest work of separation less the cost of its two cuts, which is the potential's less what the bare slabs gain in DFT. Band edges are those of the unstrained bulk crystals in HSE06, plus any spin–orbit shift from r²SCAN in VASP, lined up by the atoms' potentials in each slab's middle, and followed to the interface along any field there.", "check_against_measurements": {"summary": "The barriers were compared with published measurements on 249 pairs, whatever face was measured and with a pair's two barriers related by its measured gap, and were 0.45 eV off for electrons and 0.53 for holes (root mean square), with the largest misses on wide gaps. Their differences between two substrates under one metal beat predicting none, though for electrons only narrowly without the gaps of over 5 eV, but those between two metals on one substrate didn't: they were 0.44 eV off against 0.38, though 70% of those measured at 0.2 eV or more had the right sign. The works were compared with those of 62 pairs, mostly from liquid drops on ceramics or glass and then raised by 28% (the median by which the solid metals' calculated surface energies exceed their liquids' measured surface tensions), and were 0.76 J/m² too high on average, most of all on nitrides, SiC and diamond, and their differences were worse than predicting none (1.04 against 0.54 J/m²). The dipole is unchecked. Where two metals' barriers were calculated to differ by 0.65 eV or more, the measured difference was typically a third of that, so a ranking of metals is the calculation's, and may not hold in real contacts. The 25 electron barriers that were calculated at 0.6 eV or less, with 1.5 eV or more for holes, were 0.5 eV too low on average. About a fifth of the library was added after this comparison: most of its magnets, ordered alloys and semimetals, every crystal of over 24 atoms, and those with Pr, Nd or a noble gas. Eleven electron barriers with those metals, seven of them Cr's, were then 0.77 eV off, or 0.43 without Cr on BN, which was 2.2 eV too low. Three more were stopped unfinished.", "properties": {"electron barrier": {"bar": "missed, with an error in a change of substrate of 0.63 eV, against a bar of 0.40 and 1.31 for predicting no change", "least_change_taken_as_resolved": "0.65 eV"}, "hole barrier": {"bar": "missed, with an error in a change of substrate of 0.80 eV, against a bar of 0.40 and 1.71 for predicting no change", "least_change_taken_as_resolved": "0.8 eV"}}, "failed": {"a barrier's change between two metals on one substrate": "an error of 0.44 eV, against a bar of 0.40 and 0.38 for predicting no change", "work of separation": "an error in a change of 1.04 J/m², against a bar of 0.45 and 0.54 for predicting no change"}}, "warnings": ["r²SCAN often makes a magnetic metal's moments too large, as it may MnGa's.", "Nothing tests how far the two crystals would react in time, or whether this interface could be grown. Other faces, endings or oxygen contents can give very different values."], "caution": "Some of these results are doubtful; see the notes after them.", "substrate": {"formula": "CaMg2Sb2", "space_group": "P-3m1", "lattice_lengths_A": [4.652, 4.652, 7.538], "face": "(0001)", "cells_in_the_ending": 1, "outer_planes_before_relaxing": "Mg, Sb at 0.9 Å, Ca at 2.8 Å", "on_the_relaxed_bare_face": "each element's outermost atom lies at a depth of 0.0 Å for Mg, 0.6 Å for Sb and 2.6 Å for Ca", "hse06_gap_eV": 1.17, "r2scan_rvv10_gap_without_spin_orbit_coupling_eV": 1.15, "spin_orbit_coupling_included": true, "bare_ionisation_energy_eV": 3.88, "bare_electron_affinity_eV": 2.7}, "film": {"formula": "MnGa", "space_group": "P4/mmm", "lattice_lengths_A": [2.766, 2.766, 3.642], "face": "(110)", "cells_in_the_ending": 1, "outer_planes_before_relaxing": "Mn₂Ga₂, Mn₂Ga₂ at 2.0 Å", "on_the_relaxed_bare_face": "each element's outermost atom lies at a depth of 0.0 Å for Mn and 0.0 Å for Ga", "note": "The lattice lengths are the unstrained crystal's, and the bare levels the strained film's.", "bare_work_function_eV": 4.56}, "fit": "2 cells of MnGa(110) on 3 of CaMg₂Sb₂(0001), with [1-1-2] along [1-100], in 56.2 Å² and 93 atoms; the film is strained by +3.0% and −4.2% in the plane and +0.7% along its normal", "values": {"electron_barrier_eV": 0.62, "hole_barrier_eV": 0.55, "work_of_separation_J_per_m2": 1.14, "shortest_distance_across_A": 2.63, "interface_dipole_eV": 1.23}, "standard_errors": {}, "definitions": {"electron_barrier_eV": "The substrate's conduction edge less the Fermi level.", "hole_barrier_eV": "The Fermi level less the substrate's valence edge.", "work_of_separation_J_per_m2": "The energy to part the interface into two relaxed slabs, with the film still strained.", "shortest_distance_across_A": "The shortest distance between an atom of the substrate and one of the film.", "interface_dipole_eV": "How far joining raises the film's levels against the substrate's, from where a common vacuum level puts them."}, "search": ["the learned potential PET-MAD, with D3's dispersion, relaxed 32 placings, and has a work of separation of 1.63 J/m² for this one", "CaMg₂Sb₂ ends, before relaxing and in one cell of its face, in Mg, Sb at 0.9 Å, Ca at 2.8 Å", "MnGa ends, before relaxing and in one cell of its face, in Mn₂Ga₂, Mn₂Ga₂ at 2.0 Å", "MnGa's (110) is (100) on the fcc-like axes that are often used for it", "the potential has no spin, and was given V in place of Mn", "in the search, magnetic MnGa kept its bulk's structure throughout"], "other_endings": [], "bonding": "shortest distance across 2.63 Å (Ga–Mg, the film's atom first); contacts within 1.17 times their covalent radii and 0.7 Å of both atoms' shortest: Ga–Mg 5.3 per nm² at 2.63–2.69 Å, Mn–Mg 10.7 per nm² at 2.88–3.24 Å, Mn–Sb 7.1 per nm² at 2.94–3.16 Å", "magnetism": ["bulk MnGa is antiferromagnetic, with 3.4 µB on Mn, which came lowest from 6 collinear starts in VASP's r²SCAN before it was relaxed, by 32 meV for each magnetic atom; longer and non-collinear orders weren't tried, and the real crystal's may differ", "in our DFT code's spheres, which differ from VASP's, its magnetic atoms nearest the interface have 3.8 to 3.9 µB on Mn, against 3.9 µB on Mn at the bare face; inside the slab they have 3.4 µB on Mn", "MnGa's cells are counted as magnetic ones, and its slab's moments needn't cancel", "with spins started as in the bulk, the joined cell has 0.0 µB, and its parts 0.0"], "moments_of_the_structures_atoms_bohr_magnetons": [-0.0, 0.0, -0.0, -0.0, -0.0, -0.0, -0.0, -0.0, 0.0, 0.0, -0.0, 0.0, -0.0, -0.02, 0.01, -0.0, 0.0, 0.0, 0.0, 0.0, 0.0, 0.0, 0.0, 0.0, -0.0, 0.0, 0.0, 0.0, 0.0, -0.01, -0.0, 0.0, 0.0, 0.0, 0.0, 0.0, 0.0, 0.0, -0.0, 0.0, 0.0, 0.0, 0.0, 0.02, 0.0, 3.86, 0.0, -3.86, -0.0, 3.45, 0.0, -3.45, 0.0, 3.35, 0.0, -3.36, 0.0, 3.4, -0.0, -3.4, 0.0, 3.46, 0.0, -3.46, -0.01, 3.86, 0.0, -3.85, -0.0, 3.86, 0.0, -3.86, 0.0, 3.45, 0.0, -3.45, -0.0, 3.36, 0.0, -3.36, -0.0, 3.36, 0.0, -3.36, -0.0, 3.4, 0.0, -3.39, 0.01, 3.86, 0.0, -3.86, 0.0], "structure": {"cell_A": [[0.0, 8.057, 0.0], [-6.978, -4.029, 0.0], [0.0, 0.0, 46.08]], "symbols": "Mg Sb Ca Sb Mg Mg Sb Ca Sb Mg Mg Sb Ca Sb Mg Mg Sb Ca Sb Mg Mg Sb Ca Sb Mg Mg Sb Ca Sb Mg Mg Sb Ca Sb Mg Mg Sb Ca Sb Mg Mg Sb Ca Sb Mg Mn Ga Mn Ga Mn Ga Mn Ga Mn Ga Mn Ga Mn Ga Mn Ga Mn Ga Mn Ga Mn Ga Mn Ga Mn Ga Mn Ga Mn Ga Mn Ga Mn Ga Mn Ga Mn Ga Mn Ga Mn Ga Mn Ga Mn Ga Mn Ga", "substrate_atoms": 45, "positions_from_the_learned_potential_A": [[-2.33, 1.35, 6.86], [-4.65, 2.69, 7.46], [-4.65, 0.0, 9.41], [-2.33, 1.34, 11.24], [-4.65, 2.69, 12.17], [-2.33, 1.34, 14.14], [-4.65, 2.69, 15.07], [-4.65, 0.0, 16.92], [-2.33, 1.34, 18.78], [-4.65, 2.69, 19.7], [-2.33, 1.34, 21.68], [-4.65, 2.69, 22.63], [-4.63, -0.05, 24.45], [-2.36, 1.35, 26.19], [-4.74, 2.59, 27.02], [-4.65, -2.68, 6.86], [-0.0, 2.69, 7.46], [-6.97, 4.03, 9.41], [-4.65, -2.69, 11.24], [0.0, 2.69, 12.17], [-4.65, -2.69, 14.14], [0.0, 2.69, 15.07], [0.0, 0.0, 16.92], [-4.65, -2.69, 18.78], [0.0, 2.69, 19.7], [-4.65, -2.69, 21.68], [-6.97, -1.34, 22.63], [-0.01, -0.01, 24.38], [-4.56, -2.63, 26.8], [-0.14, 2.66, 27.02], [-0.0, 5.38, 6.86], [-2.33, -1.34, 7.46], [-2.32, 4.03, 9.41], [-6.98, 1.34, 11.24], [-2.33, 6.71, 12.17], [-6.98, 1.34, 14.14], [-2.33, 6.71, 15.07], [-2.33, 4.03, 16.92], [-6.98, 1.34, 18.78], [-2.33, 6.71, 19.7], [-6.98, 1.34, 21.68], [-2.34, -1.35, 22.6], [-2.35, 4.07, 24.44], [-0.01, 5.34, 26.2], [-2.07, -1.19, 27.0], [-0.28, 1.86, 39.22], [-4.64, -2.67, 39.22], [-5.51, 2.87, 39.22], [-2.89, 2.36, 39.22], [-5.51, -1.16, 37.25], [-6.38, -3.68, 37.25], [-3.77, 3.87, 37.25], [-4.64, 1.36, 37.25], [-0.28, 1.86, 35.28], [-4.64, -2.67, 35.28], [-5.51, 2.87, 35.28], [-2.89, 2.36, 35.28], [-5.51, -1.16, 33.31], [-6.38, -3.68, 33.31], [-3.77, 3.87, 33.31], [-4.64, 1.36, 33.31], [-0.28, 1.86, 31.34], [-4.64, -2.67, 31.34], [-5.51, 2.87, 31.34], [-2.89, 2.36, 31.34], [-5.51, -1.16, 29.37], [-6.38, -3.68, 29.37], [-3.77, 3.87, 29.37], [-4.64, 1.36, 29.37], [-3.77, -0.15, 39.22], [-1.15, -0.66, 39.22], [-2.02, 4.88, 39.22], [-6.38, 0.35, 39.22], [-2.02, 0.85, 37.25], [-2.89, -1.66, 37.25], [-0.28, 5.89, 37.25], [-1.15, 3.37, 37.25], [-3.77, -0.15, 35.28], [-1.15, -0.66, 35.28], [-2.02, 4.88, 35.28], [-6.38, 0.35, 35.28], [-2.02, 0.85, 33.31], [-2.89, -1.66, 33.31], [-0.28, 5.89, 33.31], [-1.15, 3.37, 33.31], [-3.77, -0.15, 31.34], [-1.15, -0.66, 31.34], [-2.02, 4.88, 31.34], [-6.38, 0.35, 31.34], [-2.02, 0.85, 29.37], [-2.89, -1.66, 29.37], [-0.28, 5.89, 29.37], [-1.15, 3.37, 29.37]], "relaxed_positions_A": [[-2.33, 1.35, 6.86], [-4.65, 2.69, 7.46], [-4.65, 0.0, 9.41], [-2.33, 1.34, 11.24], [-4.65, 2.69, 12.17], [-2.33, 1.34, 14.14], [-4.65, 2.69, 15.07], [-4.65, 0.0, 16.92], [-2.33, 1.34, 18.78], [-4.65, 2.69, 19.7], [-2.33, 1.34, 21.68], [-4.65, 2.68, 22.6], [-4.67, -0.05, 24.41], [-2.35, 1.3, 26.09], [-4.7, 2.49, 27.06], [-4.65, -2.68, 6.86], [-0.0, 2.69, 7.46], [-6.97, 4.03, 9.41], [-4.65, -2.69, 11.24], [0.0, 2.69, 12.17], [-4.65, -2.69, 14.14], [0.0, 2.69, 15.07], [0.0, 0.0, 16.92], [-4.65, -2.69, 18.78], [0.0, 2.69, 19.7], [-4.65, -2.69, 21.68], [-6.98, -1.34, 22.6], [0.02, 0.01, 24.41], [-4.71, -2.72, 26.67], [-0.2, 2.72, 27.06], [-0.0, 5.38, 6.86], [-2.33, -1.34, 7.46], [-2.32, 4.03, 9.41], [-6.98, 1.34, 11.24], [-2.33, 6.71, 12.17], [-6.98, 1.34, 14.14], [-2.33, 6.71, 15.07], [-2.33, 4.03, 16.92], [-6.98, 1.34, 18.78], [-2.33, 6.71, 19.7], [-6.98, 1.34, 21.68], [-2.33, -1.35, 22.6], [-2.38, 4.03, 24.41], [-0.05, 5.36, 26.11], [-2.28, -1.32, 26.98], [-0.26, 1.87, 39.32], [-4.63, -2.66, 39.32], [-5.5, 2.88, 39.32], [-2.88, 2.37, 39.32], [-5.5, -1.15, 37.35], [-6.37, -3.67, 37.35], [-3.75, 3.88, 37.35], [-4.63, 1.36, 37.35], [-0.26, 1.87, 35.38], [-4.63, -2.66, 35.38], [-5.5, 2.88, 35.38], [-2.88, 2.37, 35.38], [-5.49, -1.15, 33.39], [-6.38, -3.68, 33.41], [-3.75, 3.88, 33.39], [-4.63, 1.37, 33.39], [-0.24, 1.83, 31.43], [-4.61, -2.66, 31.38], [-5.52, 2.91, 31.44], [-2.85, 2.35, 31.34], [-5.42, -1.18, 29.34], [-6.48, -3.73, 29.39], [-3.74, 3.96, 29.35], [-4.61, 1.39, 29.51], [-3.75, -0.15, 39.32], [-1.14, -0.65, 39.32], [-2.01, 4.89, 39.32], [-6.37, 0.36, 39.32], [-2.01, 0.86, 37.35], [-2.88, -1.66, 37.35], [-0.26, 5.9, 37.35], [-1.14, 3.38, 37.35], [-3.75, -0.15, 35.38], [-1.14, -0.65, 35.38], [-2.01, 4.89, 35.38], [-6.37, 0.36, 35.38], [-2.02, 0.88, 33.43], [-2.87, -1.65, 33.4], [-0.26, 5.87, 33.43], [-1.13, 3.37, 33.39], [-3.73, -0.14, 31.44], [-1.13, -0.65, 31.39], [-1.99, 4.9, 31.44], [-6.38, 0.39, 31.34], [-2.06, 0.94, 29.02], [-2.75, -1.59, 29.55], [-0.21, 5.81, 29.0], [-1.12, 3.38, 29.51]], "largest_force_eV_per_A": 0.062}, "notes_on_the_results": {"known_limit": "Against measurements of liquid metals on crystals with a gap, this method's works of separation did worse than predicting no change. They are those of ideal, clean faces, and can be many times the measured ones, above all on diamond, SiC and nitrides. ", "warnings": ["Real MnGa of this structure is a ferromagnet (arXiv:1309.0298), unlike this order."]}, "run_times": ["structure search with the learned potential PET-MAD and D3 (93 atoms): 81 s on 16 vCPUs (AMD EPYC).", "r²SCAN+rVV10 potentials and edges of a bulk crystal in our DFT code (5 atoms): 6 s on 16 vCPUs (Intel Xeon).", "HSE06 band edges of a bulk crystal in our DFT code (5 atoms): 7 s on 16 vCPUs (AMD EPYC).", "r²SCAN+rVV10 relaxation of a slab in our DFT code, 3 runs (45 to 93 atoms): 33 to 655 s each on 16 vCPUs (Intel Xeon).", "r²SCAN+rVV10 single point of a slab in our DFT code (93 atoms): 586 s on 60 vCPUs (Intel Xeon).", "r²SCAN+rVV10 single point of a slab in our DFT code, 2 runs (45 to 48 atoms): 78 to 92 s each on 16 vCPUs (AMD EPYC, Intel Xeon)."]}